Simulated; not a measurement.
{"subject": "Diffusion of one C adatom on monolayer h-BN", "series": ["Adatoms on monolayer h-BN, in which the adatom changes", "C adatoms on free-standing monolayers, in which the monolayer changes"], "substrate": "The cell has B₂₅N₂₅ and one adatom, in 12.50 × 12.50 Å at 60°, and is 15.5 Å high. The sheet is free-standing, with no atom held, and its unstrained r²SCAN+rVV10 lattice constant is 2.499 Å. The clean slab was relaxed in each semilocal method, also from one random shake, which found nothing lower by over 0.02 eV.", "method": {"r²SCAN+rVV10": "Plane-wave PAW in the DFT code, with a cutoff of 510 eV (the middle of a smooth one), 2 × 2 k-points centred on Γ, Gaussian smearing of 0.01 eV extrapolated to zero, and a dipole correction. Spin is collinear, with a free moment. Each site and saddle is converged to 0.03 eV/Å on DFT's own forces, and each saddle's DFT curvature along its path is negative or nearly zero, unless a doubt says otherwise. Forces had an SCF tolerance of 1e-6 eV an atom, which is looser than the default. Each energy had the default, and the program's search for lower electronic states.", "rev-vdW-DF2": "Converged in the same way at its own lattice constant (+0.4%), with a cutoff of 510 eV. Its points began at r²SCAN+rVV10's, and it had no search of its own for other sites or paths.", "PBEsol": "Converged in the same way at its own lattice constant (+0.2%), with a cutoff of 510 eV. r²SCAN+rVV10's points didn't give its barriers, so it had a search of its own, from those paths.", "HSE06+D3(BJ)": "Single points on r²SCAN+rVV10's structures, at 510 eV, with the search for lower electronic states. D3 has its published weights, under which its coefficients can jump along a path, so the barriers are HSE06's without it. Only each route's highest saddle was repeated.", "search": "The learned potential PET-MAD-S v1.6.0 and then PET-OMat-S v1.0.0, corrected to this case's 33 r²SCAN+rVV10 points, proposed the structures. From 6 unlike places it found 4 sites and traced 6 paths between sites. Exchange with the surface's atoms isn't covered. Every energy here is DFT's, but which sites a saddle joins, and the stability of each point in other directions, rest on that corrected potential.", "left_out": "The energies have no zero-point or thermal part, and no spin–orbit coupling. The cell is neutral, and the surface has no defects but those named."}, "known_errors": ["Against 87 measured barriers on flat faces, mostly of metals, r²SCAN+rVV10's median error is 26% (0.08 eV), more often too high than too low, which misses our mark of 20%. Between cases that share an adatom or a substrate and differ by over 0.1 eV, it has the right order in 169 of 186 pairs, with a mean error of 47% of the mean difference. The measurements have errors too, and those of different laboratories sometimes differ severalfold. Only 9 of them aren't on metals (Ge(001), Si(001), TiO2(110), graphene), and there the median error is 31% (0.09 eV), or 26% in PBEsol.", "Against 26 measured adsorption energies of metal atoms, nearly all on metals, r²SCAN+rVV10's median error is 26% (0.53 eV; always guessing the measured median gives 15%), and it binds too strongly in 21. That misses our mark of 10%.", "A harder search from other starts, begun on another potential, was made for 10 random cases of this sort. It changed 1 of 8 barriers by over 0.03 eV (+0.03 eV), and 1 more had a value in only one of the searches. Rearranged structures are only met by chance, and it met one over 0.1 eV below the usual search's lowest in none of those cases. In one its lowest site was 0.4 eV (15%) higher.", "In 5 random cases on sheets, a wider cell changed barriers by a mean of 0.01 eV (2% of their mean size) and at most 0.02 eV, and adsorption energies by a mean of 0.03 eV (1% of their mean size) and at most 0.08 eV. In 1 case the larger cell gave no barrier."], "meanings": "An adsorption energy is from the clean slab and the free atom, and is negative where the atom binds. A barrier for hopping is the highest saddle on the lowest route that was found from the adatom's lowest site to a copy of it, less that site's energy. A structure counts as rearranged, and not as a site, if an atom of the slab has left its place, or if the adatom lies over 2 Å below where it would touch the slab from above (by covalent radii).", "doubts": ["Some of these results are doubtful; see the notes after them."], "energies_eV": {"barrier for hopping, in the easiest direction": {"r²SCAN+rVV10": 0.715, "rev-vdW-DF2": 0.417, "PBEsol": 0.44, "HSE06": 0.619}, "adsorption energy": {"r²SCAN+rVV10": -1.069, "rev-vdW-DF2": -1.164, "PBEsol": -1.55, "HSE06+D3(BJ)": -1.005}, "adsorption energy in the rearranged structure": {"r²SCAN+rVV10": -1.483}}, "agreement_between_methods": ["The barrier for hopping spans 0.298 eV among these 4 methods, or 54% of their mean size.", "The adsorption energy spans 0.545 eV among these 4 methods, or 46% of their mean size.", "They agree on the sign of each energy that more than one of them gives."], "rates_per_second": {"about": "At 25, 100, 250 and 400 °C, for crossing one copy of that saddle from the site that its barrier counts from, by transition-state theory with no tunnelling or recrossing. Every method takes r²SCAN+rVV10's prefactors, which treat the adatom alone, on a held slab, as a quantum harmonic oscillator. The prefactors haven't been checked against measurements, and an error of 0.1 eV in a barrier changes a rate 49-fold at 25 °C and 5.6-fold at 400 °C.", "hopping, in the easiest direction": {"prefactor": "2.5e12, 2.8e12, 3.0e12, 3.2e12 (from vibrations of 8.0, 8.0 and 12.4 THz at the site, and 10.9 and 21.8 THz across the saddle)", "r²SCAN+rVV10": "2.1e0, 6.1e2, 3.9e5, 1.4e7", "rev-vdW-DF2": "2.2e5, 6.4e6, 2.9e8, 2.4e9", "PBEsol": "9.1e4, 3.2e6, 1.7e8, 1.6e9", "HSE06": "8.6e1, 1.2e4, 3.3e6, 7.3e7", "fastest_over_slowest": "1.1e5, 1.1e4, 7.4e2, 1.7e2"}}, "routes_in_r²SCAN+rVV10": {"barrier for hopping, in the easiest direction": "Routes of this height span the whole plane. On the corrected potential one of them has 5 moves, of 0.2, 1.4, 0.3, 0.4 and 0.4 Å, and advances by (-1.2, -2.2) Å. A move of under 0.3 Å is the surface's own rearrangement, such as a dimer's flip."}, "sites_and_saddles_in_r²SCAN+rVV10": {"lowest site": {"place": "0.3 Å from a bond's middle", "nearest_neighbours_A": "1 N at 1.61, 1 B at 1.81", "height_over_the_clean_slab's_outermost_atom_A": 1.75, "most_displaced_atom_of_the_slab": "B, by 0.31 Å", "adatom's_Bader_charge_e": -0.24, "adatom's_Hirshfeld_moment_muB": 1.32, "cell's_moment_muB": 2.0, "highest_filled_and_lowest_empty_level_at_the_sampled_k_points_from_the_vacuum_eV": {"r²SCAN+rVV10": [-5.26, -3.35], "HSE06+D3(BJ)": [-5.83, -3.05]}, "atoms_around_the_adatom_A": "C 0.00 0.00 0.00; N 0.37 0.21 -1.56; B -0.95 -0.55 -1.44; B 1.63 -0.54 -1.68; B 0.34 1.69 -1.68; N -0.91 -1.98 -1.65; N -2.17 0.20 -1.65; N 1.59 -1.97 -1.72; N -0.91 2.37 -1.72; B 0.33 -2.69 -1.71; B -2.17 1.64 -1.70; N 2.85 0.20 -1.75; N 1.59 2.37 -1.75; B 2.84 1.64 -1.76; B -2.16 -2.69 -1.71; B -3.41 -0.52 -1.71"}, "saddle of the hop": {"energy_over_the_lowest_site_eV": 0.715, "place": "0.6 Å from the site above B", "nearest_neighbours_A": "1 B at 1.53", "height_over_the_clean_slab's_outermost_atom_A": 1.63, "most_displaced_atom_of_the_slab": "B, by 0.29 Å", "adatom's_Bader_charge_e": -0.49, "adatom's_Hirshfeld_moment_muB": 0.0, "highest_filled_and_lowest_empty_level_at_the_sampled_k_points_from_the_vacuum_eV": {"r²SCAN+rVV10": [-5.28, -2.66], "HSE06+D3(BJ)": [-5.94, -2.27]}, "adatom's_rough_share_of_the_motion_along_the_path": 0.88, "atoms_around_the_adatom_A": "C 0.00 0.00 0.00; B 0.61 0.35 -1.36; N -0.77 0.98 -1.45; N 0.46 -1.16 -1.45; B -2.03 0.26 -1.59; B -0.79 -1.89 -1.59; N 1.80 1.04 -1.80; N -2.03 -1.17 -1.71; B -0.75 2.45 -1.48; B 1.75 -1.88 -1.47; B 1.77 2.46 -1.73; B 3.02 0.30 -1.73; N 0.50 3.16 -1.56; N 2.99 -1.15 -1.56; N -3.26 1.00 -1.63; N -0.76 -3.32 -1.62; N -2.00 3.16 -1.51; N 1.74 -3.32 -1.51; B -3.27 -1.89 -1.71"}, "other site 1": {"energy_over_the_lowest_site_eV": 0.006, "place": "the site above N", "nearest_neighbours_A": "1 N at 1.69", "height_over_the_clean_slab's_outermost_atom_A": 1.82, "most_displaced_atom_of_the_slab": "N, by 0.13 Å", "adatom's_Bader_charge_e": -0.22, "adatom's_Hirshfeld_moment_muB": 1.44, "cell's_moment_muB": 2.0, "highest_filled_and_lowest_empty_level_at_the_sampled_k_points_from_the_vacuum_eV": {"r²SCAN+rVV10": [-5.24, -2.5]}, "atoms_around_the_adatom_A": "C 0.00 0.00 0.00; N 0.00 0.00 -1.69; B -1.28 -0.74 -1.74; B 1.28 -0.74 -1.74; B 0.00 1.48 -1.74; N -1.25 -2.17 -1.80; N -2.50 0.00 -1.80; N 1.26 -2.17 -1.80; N 2.51 0.00 -1.80; N -1.25 2.17 -1.80; N 1.26 2.17 -1.80; B 0.00 -2.89 -1.80; B -2.50 1.45 -1.80; B 2.51 1.45 -1.80"}, "rearranged structure": {"energy_over_the_lowest_site_eV": -0.414, "nearest_neighbours_A": "1 N at 1.35, 2 B at 1.55", "height_over_the_clean_slab's_outermost_atom_A": -0.93, "most_displaced_atom_of_the_slab": "N, by 2.00 Å, with its neighbours 1 C at 1.35, 1 B at 1.48 Å", "adatom's_Bader_charge_e": -0.91, "adatom's_Hirshfeld_moment_muB": 0.42, "cell's_moment_muB": 2.0, "highest_filled_and_lowest_empty_level_at_the_sampled_k_points_from_the_vacuum_eV": {"r²SCAN+rVV10": [-4.79, -3.46]}, "atoms_around_the_adatom_A": "C 0.00 0.00 0.00; N -0.85 -0.49 -0.93; B -0.15 1.43 0.57; B 1.17 -0.84 0.56; B -1.64 -0.95 0.24; N 2.35 -0.10 0.91; N 1.09 2.08 0.91; N 1.08 -2.27 0.70; N -1.43 2.08 0.70; N -1.46 -2.31 0.69; N -2.73 -0.11 0.69; B 2.33 1.35 0.97; B -0.19 -2.99 0.75; B -2.68 1.33 0.75; B 1.08 3.52 1.05; B 3.59 -0.83 1.05; B 2.32 -2.99 0.92; B -1.43 3.51 0.92; B -3.95 -0.83 0.96; B -2.69 -3.01 0.96"}}, "in_the_other_searches": {"PBEsol": {"lowest site": {"place": "the site above N", "nearest_neighbours_A": "1 N at 1.51, 3 B at 1.75", "size_of_the_adatom's_moment_muB": 0.69}, "saddle of the easiest hop": {"place": "0.6 Å from the site above B", "nearest_neighbours_A": "1 B at 1.54", "size_of_the_adatom's_moment_muB": 0.0}}}, "clean_surface": {"band_edges_on_a_Γ_centred_3x3_mesh_from_the_vacuum_eV": {"r²SCAN+rVV10": [-6.04, -0.84], "HSE06+D3(BJ)": [-6.57, -0.9]}, "the_same_at_the_k_points_of_the_adatom's_runs,_which_can_miss_the_edges": {"r²SCAN+rVV10": [-6.23, -0.84], "HSE06+D3(BJ)": [-6.77, -0.9]}}, "free_atom": {"moment_muB": {"r²SCAN+rVV10": 2.0, "rev-vdW-DF2": 2.0, "PBEsol": 2.0, "HSE06+D3(BJ)": 2.0}}, "notes_on_the_results": {"doubts": ["The search met a structure in which the atom has gone beneath the surface, or displaced or reacted with its atoms, and which is 0.41 eV lower in r²SCAN+rVV10 and 0.36 eV lower in PBEsol. So any barriers are those of a metastable adatom, and the barrier to that structure, which wasn't calculated, may be lower.", "In r²SCAN+rVV10, rev-vdW-DF2, PBEsol and HSE06+D3(BJ) the spin differs between a site and its saddle. The barrier assumes that it changes freely, and a crossing of the two states elsewhere on the path could lie higher."]}, "run_times": ["r²SCAN+rVV10 scan of a sheet's lattice constant in the DFT code (2 atoms): 7 s on 8 vCPUs (AMD EPYC).", "r²SCAN+rVV10 relaxation of a clean slab (50 atoms): 38 s on 16 vCPUs (AMD EPYC).", "search for sites and paths on the learned potential PET-MAD-S v1.6.0 (51 atoms): 96 s on 8 vCPUs (AMD EPYC).", "r²SCAN+rVV10 single points that steer the search in the DFT code, 7 runs (51 atoms): 78 to 560 s each on 16 vCPUs (AMD EPYC 9755, Intel Xeon 6975P-C).", "search for sites and paths on the learned potential PET-OMat-S v1.0.0, corrected to the DFT points so far, 7 runs (51 atoms): 115 to 437 s each on 8 vCPUs (AMD EPYC, Intel Xeon).", "r²SCAN+rVV10 points that settle a minimum, and its search for lower states, in the DFT code, 3 runs (51 atoms): 173 to 399 s each on 16 vCPUs (AMD EPYC, Intel Xeon).", "r²SCAN+rVV10 points that settle a saddle, and its search for lower states, in the DFT code (51 atoms): 177 s on 16 vCPUs (AMD EPYC).", "r²SCAN+rVV10 single point of a clean slab, with the search for lower states, in the DFT code (50 atoms): 35 s on 16 vCPUs (AMD EPYC).", "r²SCAN+rVV10 states of a free atom in the DFT code (1 atoms): 70 s on 8 vCPUs (Intel Xeon).", "r²SCAN+rVV10 single point of a clean slab, for its band edges, in the DFT code (50 atoms): 6 s on one H200.", "r²SCAN+rVV10 single points for the adatom's vibrations in the DFT code, 2 runs (51 atoms): 61 to 164 s each on 16 vCPUs (AMD EPYC 9755, Intel Xeon 6975P-C).", "rev-vdW-DF2 scan of a sheet's lattice constant in the DFT code (2 atoms): 8 s on 8 vCPUs (AMD EPYC).", "rev-vdW-DF2 relaxation of a clean slab, 2 runs (50 atoms): 7 to 60 s each on 16 vCPUs (AMD EPYC).", "rev-vdW-DF2 single point of a clean slab, with the search for lower states, in the DFT code (50 atoms): 23 s on 16 vCPUs (AMD EPYC).", "rev-vdW-DF2 states of a free atom in the DFT code (1 atoms): 228 s on 8 vCPUs (AMD EPYC 9755).", "rev-vdW-DF2 points that settle a saddle, and its search for lower states, in the DFT code (51 atoms): 130 s on 16 vCPUs (Intel Xeon).", "rev-vdW-DF2 points that settle a minimum, and its search for lower states, in the DFT code, 2 runs (51 atoms): 226 to 434 s each on 16 vCPUs (Intel Xeon).", "PBEsol scan of a sheet's lattice constant in the DFT code (2 atoms): 7 s on 8 vCPUs (AMD EPYC).", "PBEsol relaxation of a clean slab, 2 runs (50 atoms): 7 to 28 s each on 16 vCPUs (AMD EPYC).", "PBEsol single point of a clean slab, with the search for lower states, in the DFT code (50 atoms): 20 s on 16 vCPUs (AMD EPYC).", "PBEsol states of a free atom in the DFT code (1 atoms): 78 s on 8 vCPUs (Intel Xeon).", "PBEsol points that settle a saddle, and its search for lower states, in the DFT code (51 atoms): 69 s on 16 vCPUs (Intel Xeon).", "PBEsol points that settle a minimum, and its search for lower states, in the DFT code, 3 runs (51 atoms): 71 to 162 s each on 16 vCPUs (AMD EPYC).", "PBEsol single points that steer the search in the DFT code, 2 runs (51 atoms): 57 to 170 s each on 16 vCPUs (AMD EPYC).", "HSE06+D3(BJ) single point of a clean slab, with the search for lower states, in the DFT code (50 atoms): 27 s on one H200.", "HSE06+D3(BJ) states of a free atom in the DFT code (1 atoms): 157 s on 8 vCPUs (AMD EPYC 9755).", "HSE06+D3(BJ) single point of a clean slab, for its band edges, in the DFT code (50 atoms): 14 s on one H200.", "HSE06+D3(BJ) single points, with the search for lower states, in the DFT code (51 atoms): 446 s on 32 vCPUs (AMD EPYC 9755)."]}